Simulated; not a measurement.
{"fragment": "Al(CH3CH(CH2)CH3)I", "formula": "AlC4H9I", "abbreviations": {"CH3CH(CH2)CH3": "isobutyl, C4H9"}, "face": "D0₂₃-ZrAl₃(110)", "about": "Part of a network of reactions for the thermal atomic layer deposition of ZrAl3 on itself. The slab was cut from the crystal at rev-vdW-DF2's lattice (a = 4.007, c = 17.296 Å), and is 8.6 Å thick, with its lowest 57% of atoms held and Al outermost. In rev-vdW-DF2 it had the lowest surface energy of 26 endings of 5 low-index faces that aren't polar, each in its smallest cell, at chemical potentials midway between those of the film's equilibria with its two neighbouring solids. In rev-vdW-DF2's tests of this slab with Cl, CO and an adatom, a finer k-mesh than the energies' moved an energy of adsorption by up to 0.03 eV (1.9%), a wider cell (where the site was the same) by 0.01 eV (0.7%), and more held layers by 0.05 eV (3.6%), where the percentages are of those energies' mean size. The film is taken to be this form of the crystal, though it may grow in another, or be amorphous.", "method": "Plane-wave PAW DFT. rev-vdW-DF2 made the structures and vibrations, from starts that learned potentials proposed, and r²SCAN+rVV10, optB88-vdW and RPBE are single points on those structures. optB88-vdW is close kin to rev-vdW-DF2, so their agreement shows little, and RPBE has no dispersion, so it binds large fragments too weakly. A star marks what is adsorbed. Each fragment is alone in its cell on a clean face, where a film that grows is crowded and rough. Energies are electronic, with no zero-point energy unless they say so. The slab is Al66Zr18, with its lowest 48 atoms held, in a cell of 1.47 nm² by 27.5 Å, with a dipole correction. Its k-mesh is 2×2 shifted for structures and 3×3 shifted for energies, which are extrapolated from a Gaussian smearing of 0.2 eV. Each energy had a search for lower electronic states. rev-vdW-DF2's also tested for a magnet, and the other methods have spin only where it found one. Free molecules and solids were relaxed in rev-vdW-DF2 too, in cells and meshes of their own, and each method has one cutoff for them and the slab. Atoms count as bonded within 1.22 times the sum of their covalent radii plus 0.1 Å, and hollows of different stacking aren't told apart. Wavenumbers are with the slab held still, so by the reduced mass the stretch of a bond to one of its atoms is too low, by up to about half where that atom is much the lighter.", "search": "The learned potential PET-MAD relaxed 112 starts, which were made by docking it at random sites. It then tried 96 changes to the lowest. Another learned potential relaxed 144 more starts. DFT relaxed 5 of the proposed structures.", "known_errors": ["Against 9 binding energies of H, O and small molecules on Ru, Rh and Ir, derived from measurements, the mean absolute error was 0.33 eV (29% of the mean size) in rev-vdW-DF2, 0.49 (43%) in r²SCAN+rVV10, 0.33 (29%) in optB88-vdW and 0.29 (25%) in RPBE. In rev-vdW-DF2, all of them were too strong. RPBE's error is mostly that of NH₃ and two alkanes, which it binds too weakly or not at all. In rev-vdW-DF2, 7 differences between them of over 0.2 eV (0.61 on average) were 25% off, and 100% had the right sign. So rev-vdW-DF2 missed our pass mark (0.2 eV and 25%, with differences under 50% off and 85% right in sign). Trends between faces are barely tested. No measured case had a halogen, a precursor or a large ligand, or was on Mo or a compound.", "In all 26 whole reactions that were checked against tabulated enthalpies (of metal halides, carbonyls and RuO₄), all four methods put the way from the gaseous precursor to the film too far uphill, by a mean 1.6 to 1.9 eV a molecule (47% to 57% of the mean size). Their spread doesn't show this error, and how it's shared among the steps is unknown.", "A random 75 early fragments were searched again, about three times as hard and from another seed. In rev-vdW-DF2 that found a state over 0.1 eV lower (3% of a mean formation energy) in 6 of them, by at most 0.8 eV. The larger ones among them had had about 50 to 65 starts on PET-MAD, where later ones have 112."], "first_starts_that_became_something_else_on_PET-MAD": {"Al(CH3CH(CH2)CH3)* + I*": 31}, "formation_energy_eV": {"reaction": "Al(solid) + 4 CH4(g) + HI(g) → Al(CH3CH(CH2)CH3)I* + 4 H2(g)", "rev-vdW-DF2": 0.04, "r²SCAN+rVV10": 0.29, "optB88-vdW": -0.12, "RPBE": 1.47, "range": "1.59 eV, 331% of their mean size (0.41 eV without RPBE)", "signs": "differ"}, "in_rev-vdW-DF2": {"bonded": "Al to 4 Al and 1 Zr; I to 1 Al", "bonds_to_the_slab_Å": {"Al1–Zr(s)": [2.79], "Al1–Al(s)": [2.87, 2.99, 3.02, 3.15], "I15–Al(s)": [2.77]}, "own_bonds_Å": {"Al1–C2": 1.99, "C2–C5": 1.54, "C5–C7": 1.53, "C5–C11": 1.53, "Al1–I15": 2.85}, "bader_charge_e": -0.56, "bader_charges_e": {"Al1": 0.9, "C2": -0.67, "C5": 0.08, "C7": 0.03, "C11": 0.02, "I15": -0.73}, "work_function_eV": {"clean": 4.21, "with_it": 4.23}, "d_band_centre_of_the_bonded_atoms_when_clean_eV": 1.24, "largest_move_of_a_slab_atom_Å": 0.09, "poses_and_their_eV_above_it_on_the_structures_mesh": [["Al to 4 Al and 1 Zr; I to 1 Al", 0.0], ["Al to 4 Al and 1 Zr; I to 1 Al", 0.04], ["Al to 4 Al and 1 Zr; I to 1 Al", 0.09]], "structure_Å": "Al1 0.00 0.00 1.31; C2 1.31 0.13 2.80; H3 1.92 1.03 2.58; H4 0.79 0.33 3.75; C5 2.24 -1.09 2.96; H6 2.68 -1.34 1.97; C7 3.42 -0.80 3.89; H8 3.06 -0.54 4.90; H9 4.09 -1.67 3.97; H10 4.01 0.06 3.52; C11 1.46 -2.33 3.42; H12 0.64 -2.58 2.72; H13 2.12 -3.21 3.50; H14 1.00 -2.15 4.41; I15 -2.46 -0.27 2.73; Zr(s) -0.20 -0.07 -1.48; Al(s) -0.72 2.46 0.03; Al(s) -2.68 0.42 0.06; Al(s) 2.45 -0.62 -0.36; Al(s) 0.38 -2.68 -0.30"}, "run_times": ["a search for a fragment's poses with the learned potential PET-MAD (99 atoms): 1,180 s on 16 vCPUs (Intel Xeon).", "relaxations with a learned potential, and not DFT (99 atoms): 34 s on one shared H100.", "rev-vdW-DF2 relaxation of a slab, 6 runs (84 to 99 atoms): 34 to 767 s each on 16 vCPUs (AMD EPYC, Intel Xeon).", "rev-vdW-DF2 single point on a slab, with a search for lower electronic states, 3 runs (84 to 99 atoms): 20 to 872 s each on 16 vCPUs (AMD EPYC, Intel Xeon).", "r²SCAN+rVV10 single point on a slab, with a search for lower electronic states, 2 runs (84 to 99 atoms): 112 to 152 s each on 16 vCPUs (AMD EPYC).", "optB88-vdW single point on a slab, with a search for lower electronic states, 2 runs (84 to 99 atoms): 70 to 71 s each on 16 vCPUs (AMD EPYC, Intel Xeon).", "RPBE single point on a slab, with a search for lower electronic states, 2 runs (84 to 99 atoms): 28 to 30 s each on 16 vCPUs (AMD EPYC).", "rev-vdW-DF2 force constants of an adsorbate by finite differences in the DFT code, 3 runs (99 atoms): 469 to 655 s each on 16 vCPUs (AMD EPYC, Intel Xeon)."]}